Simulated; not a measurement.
{"formula": "BaYAuTe3", "space_group": "P2_1/m", "property": "refractive index and optical absorption", "method": {"name": "r²SCAN+rVV10 by independent particles, moved to HSE06's gap, without excitons, local fields, phonons or spin–orbit coupling", "program": "dft", "known_error": "In our tests on 54 crystals with direct gaps over 1.2 eV, it missed the refractive index measured below the gap by 3% on average, while Abbe numbers were about a quarter too high, and absorption near the edge was often only half the measured."}, "notes": ["If p, d or f levels of Au and Te form a band edge, spin–orbit coupling mixes them, which can brighten a weak or forbidden transition, though not one that parity forbids, and can shrink the spread between polarisations.", "Coordinates of k are in the reciprocal axes of the conventional cell.", "The remaining notes are on the crystal's structure and ground state.", "Without spin–orbit coupling, a narrow gap in r²SCAN+rVV10 of a compound of Sb, Te, Hg or Tl can be too wide as well as too narrow."], "caution": "Some of these results are doubtful; see the notes after them.", "structure": {"cell": {"a": 9.077, "b": 4.457, "c": 10.056, "beta": 105.08}, "sites": [["Ba", "2e", 0.1985, 0.25, 0.256], ["Y", "2e", 0.6796, 0.25, 0.1608], ["Au", "2e", 0.0823, 0.25, 0.5861], ["Te", "2e", 0.0978, 0.25, 0.8697], ["Te", "2e", 0.5565, 0.25, 0.8421], ["Te", "2e", 0.7471, 0.25, 0.4711]], "relaxed_in": "r²SCAN+rVV10", "starting_structure": "a calculated one from the Alexandria database"}, "values": {"refractive_index_at_long_wavelengths": 2.92, "electronic_permittivity": 8.5, "refractive_index_at_589_nm": 3.36, "refractive_index_at_589_nm_by_polarisation": {"along b": 3.31, "at 35° from a": 3.31, "at 50° from c": 3.46}, "birefringence_at_long_wavelengths": 0.116, "birefringence_at_589_nm": 0.157, "abbe_number": null, "onset_of_direct_absorption_at_1_per_μm_eV": 1.49, "onset_above_band_gap_eV": 0.59, "onset_of_direct_absorption_at_10_per_μm_eV": 2.57, "direct_absorption_at_589_nm_per_μm": 3.9, "efficiency_of_an_ideal_solar_cell_0.5_μm_thick_by_direct_absorption_percent": 17.7}, "ground_state": {"method": "r²SCAN+rVV10", "program": "dft", "energy_above_hull_meV_per_atom": 18, "magnetic_order": "none"}, "notes_on_the_results": {"notes": ["Every transition is moved up by 0.35 eV, which makes the least direct gap 1.02 eV, as in HSE06. The band gap in HSE06 is 0.90 eV, and without phonons nothing is absorbed between the two.", "The transition across r²SCAN+rVV10's least direct gap, at the zone-boundary point k = (0, 0, 0.5), is weak: its Kane energy 2|p|²/m is 0.06 eV, as a mean over polarisations. The first transition at that point whose mean Kane energy is 1 eV or more lies 0.87 eV higher.", "Direct absorption that is under 1 per μm, but can still matter in a thick piece, begins at the least direct gap of 1.02 eV.", "Some polarisation reaches 1 per μm at 1.25 eV, and at 1.95 eV all of them do, a spread of 0.70 eV. The first polarisation lies along b and the last at 16° from c, 90° apart.", "Up to 8 eV, the mean ε₂, smoothed by 0.1 eV, has a peak of 12 at 3.4 eV.", "Light of 589 nm lies above the direct gap, so the index there is the real part of a complex one, which we haven't tested and which can change fast with the wavelength. The mean index rises by 0.4267 from 656 to 486 nm, for an Abbe number of 5.5, which doesn't count, since the crystal absorbs at or near those wavelengths.", "Sunlight (AM1.5G) offers 52.1 mA/cm² above the band gap of 0.90 eV, of which a film 500 nm thick on a mirror, with no reflection at its front, absorbs 32.0 by direct transitions. With only the radiative loss of a perfect absorber with that gap, a film's efficiency would be 17.7%.", "Spin–orbit coupling, which is left out, narrows the least direct gap by 0.13 eV, and may move the onsets by as much.", "The onsets share the error of HSE06's gap. In our tests on 27 semiconductors to which it gave under 1 eV, HSE06 missed the measured gap by 0.2 eV on average.", "The remaining notes are on the crystal's structure and ground state.", "The crystal lies 18 meV per atom above another structure of this formula, one from Alexandria in space group Cmcm."]}, "run_times": {"this_property": ["HSE06 single point with band energies (12 atoms, 48 k-points, bands at 3 k-points): 27 s on 32 vCPUs (AMD EPYC).", "r²SCAN+rVV10 single point with independent-particle optics (12 atoms, 80 k-points, 176 bands, k·p interpolation between the k-points): 39 s on 16 vCPUs (AMD EPYC).", "r²SCAN+rVV10 single point with independent-particle optics (12 atoms, 80 k-points, 1 k-point for the optics, 40 empty bands): 26 s on 16 vCPUs (AMD EPYC).", "Together these used 32 vCPU-minutes."]}}